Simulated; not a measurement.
{"formula": "Rb2Tl2Te3", "space_group": "C2/m", "property": "Bader charges", "method": {"name": "r²SCAN+rVV10, with Bader's analysis of the density", "program": "our DFT code", "known_error": "In our tests on over 100 crystals, our DFT code's and VASP's mean charges of an element differed by 0.01 e in the median, and by about 0.3 e at most, in perchlorates, where our DFT code's match a calculation with all the electrons."}, "notes": ["Sites are numbered by element in the order of the structure's list, and are given only where an element's atoms differ by 0.05 e or more.", "A Bader charge is not an oxidation state: in a salt it's usually smaller, and in an alloy it also counts how the atoms share the space.", "Our own script averages the atoms' charges, and gives any maximum of the density on a bond between two like atoms of a non-metal or metalloid to those atoms.", "Electrons between the atoms, as in an electride, count as an atom's unless the density has a maximum there.", "The values leave out spin–orbit coupling."], "caution": "The crystal's structure or ground state is in some doubt; see the notes after the results.", "values": {"mean_charges_e": {"Rb": 0.8, "Tl": 0.37, "Te": -0.78}, "charges_of_unlike_sites_e": {"Te1": -0.74, "Te2": -0.8}, "mean_basin_volumes_Å3": {"Rb": 30.6, "Tl": 33.3, "Te": 51.3}}, "structure": {"cell": {"a": 15.885, "b": 4.658, "c": 9.548, "beta": 121.42}, "sites": [["Rb", "4i", 0.4629, 0, 0.2529], ["Tl", "4i", 0.1965, 0, 0.2989], ["Te", "2a", 0, 0, 0], ["Te", "4i", 0.1579, 0, 0.5945]], "relaxed_in": "r²SCAN+rVV10", "starting_structure": "a calculated one from the Alexandria database"}, "ground_state": {"method": "r²SCAN+rVV10", "program": "our DFT code", "energy_above_hull_meV_per_atom": 59, "magnetic_order": "none"}, "notes_on_the_results": {"notes": ["The basins leave out 7% of the cell, where the density is under 0.001 electrons per bohr³.", "The remaining notes are on the crystal's structure and ground state.", "The ground state's bands, in r²SCAN+rVV10, touch or overlap only slightly, and that functional can close a real gap."]}, "run_times": {"this_property": ["Our DFT code, r²SCAN+rVV10 single point with Bader charges (7 atoms, 135 k-points): 35 s on 4 vCPUs (Intel Xeon)."]}}